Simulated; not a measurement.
{"formula": "Li3WF7", "space_group": "R3m", "property": "band gap", "method": {"name": "HSE06, without phonons or spin–orbit coupling", "program": "dft", "known_error": "In our one test on a magnet of a 4d or 5d metal HSE06's gap was about 2 eV wider than the measured one, and in 44 magnetic insulators of 3d metals it missed by 0.7 eV on average."}, "notes": ["The least direct gap is taken within one spin.", "Excitations within a partly filled d shell can absorb light far below this gap.", "Spin–orbit coupling, which is left out, may change this gap.", "An atomic sphere holds only a third to three quarters of a 4d or 5d ion's spin.", "Coordinates of k are in the reciprocal axes of the conventional cell.", "The remaining notes are on the crystal's structure and ground state.", "The gap in r²SCAN+U may be too narrow, but a U on Mo or W can also open a gap in a crystal that is really a metal.", "The magnetic orders were compared without spin–orbit coupling, which is strong on W, and can change which is lowest.", "r²SCAN+U can choose the wrong magnetic order, or give one to a crystal that really has none."], "caution": "The crystal's structure or ground state is in some doubt; see the notes after the results.", "values": {"band_gap_eV": 3.31, "gap_type": "indirect, but nearly direct", "valence_top_at": "zone-boundary point k = (0.5, 0.5, 0)", "conduction_bottom_at": "zone-boundary point k = (0, 1, 0.5)", "least_direct_gap_eV": 3.32, "least_direct_gap_at": "zone-boundary point k = (0, 1, 0.5)", "band_gap_with_spin_orbit_eV": null, "sizes_of_the_largest_moments_within_atomic_spheres_μB": {"W": 0.95}}, "structure": {"cell": {"a": 7.524, "c": 7.976}, "sites": [["Li", "9b", 0.1399, 0.8601, 0], ["W", "3a", 0, 0, 0.6787], ["F", "3a", 0, 0, 0.9382], ["F", "9b", 0.1515, 0.8485, 0.7588], ["F", "9b", 0.2139, 0.7861, 0.1925]], "relaxed_in": "r²SCAN+U (U = 3 eV on W)", "starting_structure": "a calculated one from the Alexandria database"}, "ground_state": {"method": "r²SCAN+U", "program": "dft", "energy_above_hull_meV_per_atom": 55, "band_gap_eV": 3.53, "band_gap_with_spin_orbit_eV": 3.44, "magnetic_order": "ferromagnetic", "kind_of_order_is_decided_in_this_method": false}, "notes_on_the_results": {"notes": ["Both edges belong to the majority spin.", "HSE06 with spin–orbit coupling isn't set up here for magnets. The change that the coupling makes in r²SCAN+U would leave a gap of 3.22 eV, but what it does to this partly filled shell there needn't hold in HSE06.", "The remaining notes are on the crystal's structure and ground state.", "The magnetic order is undecided, since the lowest states are too close to rank with confidence.", "The gap depends on the order: in r²SCAN+U and on the same k-points, another state, with opposed spins and no net moment, has a gap that is 0.15 eV wider."]}, "run_times": {"this_property": ["HSE06 single point with band energies, 2 runs (11 atoms, 54 k-points, bands at 2 k-points, spin-polarised): 41 to 53 s each on 16 vCPUs.", "PBEsol+U single point, 2 runs (11 atoms, 3×3×3 k-mesh, spin-polarised): 3 to 5 s each on 4 vCPUs (Intel Xeon).", "PBEsol+U search for the lowest filling of the orbitals (11 atoms, 3×3×3 k-mesh, spin-polarised, light settings): 10 s on 4 vCPUs (Intel Xeon).", "Together these used 26 vCPU-minutes."]}}